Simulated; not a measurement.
{"material": "amorphous Ca₂Ta₂O₇ on 4H-SiC", "family": "amorphous insulators on GaN and silicon carbide", "design": {"channel": "4H-SiC", "host": "Ta", "guest": "Ca", "share": 0.5, "nitrogen": 0}, "what": "one cell of amorphous Ca₂Ta₂O₇", "formula": "Ca18Ta18O63", "method": "Quenched from the melt with the learned potential PET-MAD, which also gave the vibrations, and relaxed with its cell in r²SCAN (our DFT code). The gap with vibrations is from one snapshot, so its difference from the gap at rest is noisy. A gap is at Γ. It passes over one filled level for every 20 anions, and up to as many empty ones that are spread over fewer than ten atoms. The optical permittivity is from r²SCAN in VASP.", "check_against_measurements": {"summary": "Barriers for holes were compared with 18 photoemission values from three groups, mostly of simple oxides on GaN. A change of insulator within one group's values was 0.63 eV off, against 1.03 eV for predicting no change, but among the metal oxides alone it was hardly better than predicting no change. Barriers for electrons failed the same check (1.6 eV off, no better than no change), and oxynitrides, the interface's own dipole and the other properties are unchecked.", "properties": {"barrier for holes": {"bar": "missed, with an error in a change of 0.63 eV, where 0.5 was allowed and predicting no change gives 1.03", "least_change_taken_as_resolved": "0.65 eV"}}, "failed": {"barrier for electrons": "an error in a change of 1.63 eV, against a bar of 0.50 and 1.60 for predicting no change"}}, "known_limit": "Against 12 measured cases on GaN and SiC, ten of this method's conduction edges were within about 0.8 eV, as often high as low. MgO's was about 3 eV too low, and that of an oxide of Al and Ti 1.5 eV too high. So a change in the barrier for electrons between insulators was no better than predicting none.", "caveats": ["By our own rule, a cell is partly crystallised if its cations' strongest Bragg peak is over half a perfect crystal's. Glassy ones have 0.15 to 0.4 of it, and some lie between.", "The hybrid's gaps of these glasses can miss those of real films by about 2 eV either way. Silica's is 9.9 eV against a measured 8.9 (Afanas'ev and Stesmans, 2000), and MgO's barriers on GaN are 2.3 eV for holes and 0.1 for electrons, against a measured 1.2 and 2.8 (Supardan and colleagues, 2019)."], "quench_ps": 14.1, "partly_crystallised": false, "density_g_cm3": 5.484, "optical_permittivity_zz": 3.393, "gap_ev": {"r2scan": 4.439, "hse06": 5.548, "dielectric_dependent_pbe0": 6.747, "dielectric_dependent_pbe0_with_vibrations": 6.212}, "cations": {"Ca": {"anions_around": 5.944, "median_bond_angstrom": 2.363}, "Ta": {"anions_around": 5.611, "median_bond_angstrom": 1.975}}, "largest_force_left_ev_angstrom": 0.04, "structure_from_learned_potential": {"lattice_angstrom": [[11.493, 0.0, 0.0], [0.0, 11.493, 0.0], [0.0, 0.0, 11.493]], "sites_fractional": [["O", 0.4047, 0.9742, 0.8781], ["Ta", 0.427, 0.6356, 0.9119], ["O", 0.5742, 0.4264, 0.2297], ["O", 0.3167, 0.7176, 0.995], ["Ta", 0.3332, 0.0612, 0.2709], ["Ta", 0.7937, 0.5505, 0.4723], ["O", 0.1951, 0.0311, 0.1638], ["Ta", 0.8913, 0.2501, 0.3621], ["O", 0.995, 0.9681, 0.7649], ["O", 0.2365, 0.9622, 0.387], ["Ca", 0.8037, 0.0968, 0.0719], ["O", 0.147, 0.1576, 0.6818], ["O", 0.1842, 0.3844, 0.7274], ["O", 0.0951, 0.8458, 0.9762], ["O", 0.8693, 0.2663, 0.6646], ["Ca", 0.2153, 0.7358, 0.6787], ["Ca", 0.49, 0.131, 0.9788], ["Ca", 0.4657, 0.592, 0.2298], ["O", 0.7214, 0.964, 0.2448], ["Ca", 0.0245, 0.3846, 0.5817], ["O", 0.4869, 0.5481, 0.032], ["O", 0.3709, 0.274, 0.7747], ["Ta", 0.691, 0.3266, 0.1852], ["Ca", 0.1415, 0.6831, 0.0857], ["O", 0.3164, 0.9037, 0.6314], ["O", 0.4918, 0.9847, 0.3359], ["O", 0.2852, 0.5235, 0.8642], ["O", 0.433, 0.0151, 0.1305], ["O", 0.619, 0.9175, 0.785], ["Ta", 0.1051, 0.4871, 0.8561], ["Ta", 0.5706, 0.9262, 0.1912], ["O", 0.3127, 0.5639, 0.6087], ["Ca", 0.2857, 0.9121, 0.021], ["O", 0.4485, 0.3678, 0.5989], ["O", 0.8696, 0.2406, 0.1989], ["O", 0.6345, 0.2127, 0.0857], ["O", 0.6983, 0.252, 0.3353], ["O", 0.2969, 0.8308, 0.2146], ["O", 0.598, 0.2027, 0.5358], ["Ta", 0.1728, 0.174, 0.0757], ["Ta", 0.7983, 0.3268, 0.7986], ["Ca", 0.8754, 0.611, 0.7538], ["Ca", 0.9361, 0.0855, 0.6216], ["O", 0.0373, 0.8041, 0.2433], ["O", 0.7282, 0.6838, 0.5955], ["O", 0.3075, 0.2032, 0.9737], ["Ta", 0.4455, 0.9085, 0.7389], ["O", 0.0693, 0.5223, 0.0096], ["Ca", 0.4083, 0.8444, 0.4552], ["Ta", 0.2125, 0.2143, 0.8214], ["O", 0.1134, 0.2975, 0.9224], ["O", 0.8355, 0.2443, 0.9281], ["O", 0.6427, 0.4921, 0.4921], ["O", 0.4513, 0.0788, 0.6706], ["O", 0.2093, 0.637, 0.2803], ["O", 0.4278, 0.6574, 0.4268], ["O", 0.1661, 0.068, 0.9013], ["Ta", 0.1783, 0.8092, 0.3198], ["Ca", 0.5307, 0.6157, 0.5921], ["O", 0.6372, 0.2511, 0.7804], ["O", 0.7406, 0.4788, 0.8246], ["O", 0.6274, 0.9532, 0.0284], ["Ca", 0.2121, 0.3186, 0.3298], ["O", 0.3099, 0.2049, 0.1926], ["O", 0.3573, 0.4569, 0.3454], ["O", 0.8609, 0.113, 0.4381], ["O", 0.0803, 0.6267, 0.7796], ["Ca", 0.2678, 0.0758, 0.5544], ["Ta", 0.0148, 0.9741, 0.9227], ["O", 0.7939, 0.7868, 0.7944], ["O", 0.3446, 0.1656, 0.401], ["O", 0.4015, 0.7498, 0.7702], ["O", 0.9155, 0.5486, 0.582], ["O", 0.548, 0.8375, 0.5938], ["Ta", 0.5202, 0.2275, 0.6694], ["O", 0.0436, 0.2522, 0.4188], ["Ca", 0.6815, 0.5581, 0.9978], ["O", 0.4816, 0.5255, 0.7766], ["Ta", 0.7104, 0.8358, 0.9363], ["O", 0.7843, 0.4353, 0.1055], ["O", 0.0082, 0.1032, 0.0409], ["O", 0.7758, 0.7332, 0.0427], ["O", 0.9567, 0.4274, 0.8113], ["O", 0.8053, 0.6549, 0.3539], ["Ta", 0.3487, 0.4454, 0.7177], ["Ca", 0.5267, 0.3508, 0.41], ["Ta", 0.7054, 0.8363, 0.6557], ["Ca", 0.6769, 0.0635, 0.424], ["O", 0.1581, 0.4659, 0.4652], ["Ca", 0.9564, 0.3528, 0.0523], ["O", 0.1094, 0.2946, 0.1602], ["O", 0.2052, 0.741, 0.4744], ["O", 0.8597, 0.4064, 0.411], ["O", 0.8495, 0.9426, 0.9609], ["O", 0.78, 0.9483, 0.5754], ["Ca", 0.8375, 0.7898, 0.2267], ["O", 0.5622, 0.7708, 0.2046], ["Ta", 0.272, 0.5727, 0.4255], ["O", 0.5808, 0.7228, 0.9165]]}, "structure_after_r2scan": {"lattice_angstrom": [[11.393, -0.048, -0.254], [-0.048, 11.284, 0.093], [-0.254, 0.093, 11.752]], "sites_fractional": [["O", 0.3984, 0.993, 0.8706], ["Ta", 0.4192, 0.6349, 0.9219], ["O", 0.5777, 0.4327, 0.2314], ["O", 0.3242, 0.7052, 0.028], ["Ta", 0.3333, 0.0491, 0.2681], ["Ta", 0.807, 0.5521, 0.4754], ["O", 0.1987, 0.0226, 0.1493], ["Ta", 0.8976, 0.2476, 0.3636], ["O", 0.9819, 0.9653, 0.7723], ["O", 0.2126, 0.9708, 0.3819], ["Ca", 0.8046, 0.0988, 0.0739], ["O", 0.144, 0.1544, 0.6827], ["O", 0.1804, 0.3868, 0.7297], ["O", 0.0963, 0.843, 0.9771], ["O", 0.8707, 0.2679, 0.667], ["Ca", 0.2069, 0.7338, 0.6691], ["Ca", 0.4922, 0.1375, 0.9802], ["Ca", 0.4528, 0.5938, 0.2118], ["O", 0.7259, 0.9666, 0.2456], ["Ca", 0.0338, 0.3821, 0.5745], ["O", 0.4911, 0.5325, 0.0257], ["O", 0.3704, 0.2737, 0.7675], ["Ta", 0.6947, 0.3337, 0.1886], ["Ca", 0.1331, 0.681, 0.0904], ["O", 0.3106, 0.9016, 0.6236], ["O", 0.4992, 0.9808, 0.335], ["O", 0.2855, 0.5201, 0.8656], ["O", 0.4356, 0.0134, 0.1285], ["O", 0.61, 0.9186, 0.7895], ["Ta", 0.1053, 0.4879, 0.8589], ["Ta", 0.5729, 0.9244, 0.1931], ["O", 0.307, 0.5655, 0.6068], ["Ca", 0.2922, 0.9088, 0.0108], ["O", 0.4523, 0.3795, 0.6014], ["O", 0.8735, 0.2429, 0.2029], ["O", 0.6359, 0.2187, 0.0914], ["O", 0.7049, 0.256, 0.3372], ["O", 0.3174, 0.8517, 0.2448], ["O", 0.595, 0.2059, 0.533], ["Ta", 0.1777, 0.1751, 0.0695], ["Ta", 0.7993, 0.3286, 0.7942], ["Ca", 0.877, 0.6159, 0.7499], ["Ca", 0.9278, 0.0838, 0.6289], ["O", 0.0385, 0.7999, 0.2333], ["O", 0.7371, 0.6885, 0.5953], ["O", 0.3104, 0.2088, 0.9703], ["Ta", 0.4347, 0.9118, 0.7428], ["O", 0.0735, 0.5192, 0.0085], ["Ca", 0.4132, 0.8415, 0.4598], ["Ta", 0.212, 0.2154, 0.8189], ["O", 0.1129, 0.2967, 0.9171], ["O", 0.8293, 0.2466, 0.927], ["O", 0.6578, 0.487, 0.4931], ["O", 0.4462, 0.0768, 0.6606], ["O", 0.2237, 0.644, 0.2736], ["O", 0.4331, 0.6514, 0.435], ["O", 0.1639, 0.0678, 0.9021], ["Ta", 0.1779, 0.814, 0.3194], ["Ca", 0.5427, 0.5968, 0.594], ["O", 0.6376, 0.2477, 0.7727], ["O", 0.7341, 0.4811, 0.8091], ["O", 0.627, 0.954, 0.0322], ["Ca", 0.217, 0.3108, 0.3227], ["O", 0.3131, 0.1977, 0.1891], ["O", 0.3594, 0.4545, 0.3394], ["O", 0.8653, 0.1102, 0.443], ["O", 0.0807, 0.6315, 0.7839], ["Ca", 0.2537, 0.078, 0.5452], ["Ta", 0.0127, 0.9739, 0.9257], ["O", 0.7831, 0.7821, 0.8022], ["O", 0.3476, 0.1545, 0.3965], ["O", 0.3672, 0.7653, 0.7984], ["O", 0.9304, 0.5521, 0.5862], ["O", 0.5332, 0.8133, 0.6156], ["Ta", 0.5182, 0.2279, 0.6617], ["O", 0.0543, 0.2437, 0.4158], ["Ca", 0.6812, 0.5532, 0.9825], ["O", 0.4767, 0.5385, 0.7795], ["Ta", 0.7053, 0.8381, 0.9403], ["O", 0.7865, 0.4409, 0.105], ["O", 0.0076, 0.1064, 0.0369], ["O", 0.7733, 0.729, 0.0418], ["O", 0.9519, 0.4307, 0.8163], ["O", 0.8186, 0.6584, 0.3591], ["Ta", 0.3483, 0.4493, 0.7185], ["Ca", 0.5329, 0.3552, 0.4064], ["Ta", 0.6959, 0.8346, 0.6641], ["Ca", 0.6766, 0.068, 0.4236], ["O", 0.1641, 0.4595, 0.4556], ["Ca", 0.9556, 0.3519, 0.0497], ["O", 0.1154, 0.2954, 0.1522], ["O", 0.2018, 0.7383, 0.4661], ["O", 0.8751, 0.4059, 0.4182], ["O", 0.8469, 0.9432, 0.9642], ["O", 0.758, 0.9572, 0.5852], ["Ca", 0.8351, 0.7862, 0.2226], ["O", 0.5697, 0.7652, 0.2033], ["Ta", 0.2782, 0.5703, 0.4198], ["O", 0.5702, 0.7251, 0.9214]]}, "run_times": ["r²SCAN and HSE06 on the channel's crystal in our DFT code (8 atoms): 8 s on 16 vCPUs (Intel Xeon).", "melt, quench and vibrations of the glass with PET-MAD, 6 runs (99 atoms): 1,443 to 1,589 s each on 4 vCPUs (AMD EPYC).", "r²SCAN relaxation of the glass in our DFT code, 6 runs (99 atoms): 167 to 569 s each on 16 vCPUs (AMD EPYC, Intel Xeon).", "levels of the glass in our DFT code, once with HSE06 and twice with dielectric-dependent PBE0, 6 runs (99 atoms): 236 to 443 s each on 16 vCPUs (AMD EPYC, Intel Xeon).", "melt and quench of the insulator on the channel with PET-MAD, 10 runs (279 atoms): 1,014 to 1,461 s each on 16 vCPUs (AMD EPYC).", "r²SCAN relaxation of the stack in our DFT code, 10 runs (375 atoms): 269 to 430 s each on 16 vCPUs (AMD EPYC, Intel Xeon)."]}